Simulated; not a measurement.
{"material": "amorphous Nb₀.₇Ti₀.₃O₁.₄₃N₀.₆₁ on Si", "family": "amorphous insulators on silicon, germanium and other cubic channels", "design": {"channel": "Si", "host": "Nb", "guest": "Ti", "share": 0.3, "nitrogen": 0.3}, "what": "one periodic stack of amorphous Nb₀.₇Ti₀.₃O₁.₄₃N₀.₆₁ and Si(001), with two interfaces", "formula": "Nb28Ti12N28O68Si88", "method": "A stack is periodic, with two abrupt interfaces on Si(001), and has no native oxide, interlayer, hydrogen or fixed charge. The insulator has just enough extra anions to take the electrons of the faces' cut bonds. The insulator was melted and quenched between the faces by the learned potential PET-MAD, with every mass set to 25 u, under restraints that keep the channel whole, its back bonds free of anions, the anions apart and the film unpolarised. Then r²SCAN relaxed it for up to about eight steps at one k-point, with the channel's inner planes held, and lined up the two sides by the potentials at their atoms. The insulator's edges are medians over 6 cells of the glass alone, which PET-MAD quenched and r²SCAN relaxed. They are from PBE0 with 1/ε∞ of exact exchange, in one snapshot of PET-MAD's zero-point and 300 K vibrations. The channel's edges are HSE06's at r²SCAN's lattice, with the valence edge raised as spin–orbit coupling raises r²SCAN's. The code is our DFT code, but for the channel's lattice and spin–orbit shift and the glass's ε∞, which are VASP's.", "check_against_measurements": {"summary": "This method failed its check, against internal photoemission from one group on 12 channels and photoemission from seven groups on silicon. Between channels, a change in the insulator's conduction edge over the channel's valence edge was 0.68 eV off (root mean square), where 0.5 was allowed and predicting no change gives 0.70. A change of insulator was 0.69 eV off for electrons, against 0.64, and 0.87 for holes, against 0.92. Without silica, both were about twice as far off as predicting no change. Against internal photoemission, the conduction edges of insulators other than silica lay 0.5 eV too low on silicon, on average, and 0.5 eV too high on germanium. Barriers for holes were 0.7 eV too high on average, and Al₂O₃'s and HfO₂'s on silicon 0.9 to 2.3 eV too high. Nine of the alloy channels weren't compared, SiGe among them. The channel's gap, which the barrier for electrons subtracts, is unchecked, as are the density, the permittivity and the bonds.", "properties": {}}, "caveats": ["The potential feels no long-range field, and it sets where the ions near the interface end up, and so the interface's dipole. Melting eight pairs again in r²SCAN moved their mean barriers by up to 0.7 eV, and the standard errors leave that out.", "A stack has a gap if r²SCAN gives it over 0.3 eV at its one k-point. The others are averaged in, and the mean is unsound if they are the majority.", "By our own rule, a cell is partly crystallised if its cations' strongest Bragg peak is over half a perfect crystal's. Glassy ones have 0.15 to 0.4 of it, and some lie between.", "The hybrid's gaps of these glasses can miss those of real films by about 2 eV either way. Silica's is 9.9 eV against a measured 8.9 (Afanas'ev and Stesmans, 2000)."], "this_stack": {"electron_barrier_ev": null, "hole_barrier_ev": null, "r2scan_gap_at_one_k_point_ev": 0.124}, "mean_of_all_stacks": {"electron_barrier_ev": null, "hole_barrier_ev": null, "percent_with_a_gap": 20.0}, "partly_crystallised": false, "strongest_bragg_peak_of_the_cations": 0.241, "mean_atom_of_the_channel_faces": {"bonds_to_insulator_anions": 1.938, "bonds_to_insulator_cations": 0.125, "bonds_along_the_face": 0.0, "share_with_under_four_bonds": 0.062}, "largest_force_left_ev_angstrom": 0.087, "quench_ps": 13.8, "structure_from_learned_potential": {"lattice_angstrom": [[10.88, 0.0, 0.0], [0.0, 10.88, 0.0], [0.0, 0.0, 33.713]], "sites_fractional": [["Si", 0.0119, 0.0213, 0.4108], ["Si", 0.2421, 0.2063, 0.4055], ["Si", 0.9751, 0.4619, 0.4062], ["Si", 0.2666, 0.7809, 0.4024], ["Si", 0.4857, 0.9777, 0.403], ["Si", 0.764, 0.2713, 0.4058], ["Si", 0.4934, 0.4785, 0.3998], ["Si", 0.7628, 0.7507, 0.4091], ["Si", 0.1307, 0.3645, 0.3678], ["Si", 0.3764, 0.1132, 0.3606], ["Si", 0.1147, 0.8789, 0.3644], ["Si", 0.3733, 0.6266, 0.3659], ["Si", 0.6306, 0.3719, 0.3607], ["Si", 0.8736, 0.1249, 0.3664], ["Si", 0.6383, 0.875, 0.3643], ["Si", 0.8634, 0.607, 0.3652], ["Si", 0.0009, 0.2483, 0.3247], ["Si", 0.2437, 0.9946, 0.3218], ["Si", 0.993, 0.7433, 0.3254], ["Si", 0.248, 0.4969, 0.3253], ["Si", 0.4985, 0.2465, 0.3226], ["Si", 0.7528, 0.0038, 0.3232], ["Si", 0.5049, 0.7494, 0.3246], ["Si", 0.7471, 0.4974, 0.3203], ["Si", 0.125, 0.125, 0.2824], ["Si", 0.375, 0.375, 0.2824], ["Si", 0.125, 0.625, 0.2824], ["Si", 0.375, 0.875, 0.2824], ["Si", 0.625, 0.125, 0.2824], ["Si", 0.875, 0.375, 0.2824], ["Si", 0.625, 0.625, 0.2824], ["Si", 0.875, 0.875, 0.2824], ["Si", 0.0, 0.0, 0.242], ["Si", 0.25, 0.25, 0.242], ["Si", 0.0, 0.5, 0.242], ["Si", 0.25, 0.75, 0.242], ["Si", 0.5, 0.0, 0.242], ["Si", 0.75, 0.25, 0.242], ["Si", 0.5, 0.5, 0.242], ["Si", 0.75, 0.75, 0.242], ["Si", 0.125, 0.375, 0.2017], ["Si", 0.375, 0.125, 0.2017], ["Si", 0.125, 0.875, 0.2017], ["Si", 0.375, 0.625, 0.2017], ["Si", 0.625, 0.375, 0.2017], ["Si", 0.875, 0.125, 0.2017], ["Si", 0.625, 0.875, 0.2017], ["Si", 0.875, 0.625, 0.2017], ["Si", 0.0, 0.25, 0.1614], ["Si", 0.25, 0.0, 0.1614], ["Si", 0.0, 0.75, 0.1614], ["Si", 0.25, 0.5, 0.1614], ["Si", 0.5, 0.25, 0.1614], ["Si", 0.75, 0.0, 0.1614], ["Si", 0.5, 0.75, 0.1614], ["Si", 0.75, 0.5, 0.1614], ["Si", 0.125, 0.125, 0.121], ["Si", 0.375, 0.375, 0.121], ["Si", 0.125, 0.625, 0.121], ["Si", 0.375, 0.875, 0.121], ["Si", 0.625, 0.125, 0.121], ["Si", 0.875, 0.375, 0.121], ["Si", 0.625, 0.625, 0.121], ["Si", 0.875, 0.875, 0.121], ["Si", 0.9958, 0.002, 0.0796], ["Si", 0.2482, 0.2483, 0.0796], ["Si", 0.996, 0.5016, 0.0818], ["Si", 0.2512, 0.7489, 0.081], ["Si", 0.4987, 0.9985, 0.08], ["Si", 0.7447, 0.2527, 0.0816], ["Si", 0.497, 0.5027, 0.0794], ["Si", 0.7429, 0.7547, 0.0786], ["Si", 0.1156, 0.3728, 0.0414], ["Si", 0.3686, 0.1164, 0.0394], ["Si", 0.1202, 0.8684, 0.0419], ["Si", 0.3734, 0.6277, 0.038], ["Si", 0.6185, 0.3731, 0.04], ["Si", 0.86, 0.1245, 0.0406], ["Si", 0.6129, 0.8748, 0.0355], ["Si", 0.8655, 0.6206, 0.0414], ["Si", 0.9581, 0.2771, 0.0033], ["Si", 0.254, 0.9725, 0.9995], ["Si", 0.0157, 0.7196, 0.0034], ["Si", 0.2232, 0.5167, 0.0031], ["Si", 0.5102, 0.2281, 0.0008], ["Si", 0.7231, 0.0195, 0.9962], ["Si", 0.4614, 0.7741, 0.9915], ["Si", 0.7543, 0.4855, 0.9991], ["N", 0.8085, 0.6821, 0.5472], ["N", 0.6899, 0.547, 0.958], ["Nb", 0.1113, 0.8705, 0.8578], ["Ti", 0.4636, 0.1191, 0.6534], ["O", 0.3983, 0.9338, 0.7163], ["O", 0.5452, 0.912, 0.5852], ["O", 0.8767, 0.1789, 0.5078], ["N", 0.8793, 0.3579, 0.429], ["Ti", 0.8097, 0.3063, 0.4815], ["O", 0.1207, 0.6192, 0.9911], ["O", 0.527, 0.8767, 0.7751], ["O", 0.7558, 0.7423, 0.9009], ["O", 0.9582, 0.7647, 0.9621], ["O", 0.3083, 0.0454, 0.6501], ["N", 0.011, 0.5801, 0.6677], ["N", 0.3166, 0.4496, 0.6047], ["O", 0.5818, 0.5266, 0.8732], ["N", 0.4284, 0.1847, 0.6016], ["O", 0.0333, 0.3967, 0.6164], ["O", 0.8414, 0.8587, 0.5976], ["Nb", 0.094, 0.1539, 0.7885], ["O", 0.3875, 0.0621, 0.8258], ["Nb", 0.7115, 0.8254, 0.5674], ["O", 0.3503, 0.4733, 0.881], ["Nb", 0.6315, 0.634, 0.916], ["O", 0.1696, 0.2924, 0.7606], ["O", 0.0933, 0.9868, 0.8181], ["O", 0.1272, 0.1179, 0.4169], ["O", 0.1672, 0.0419, 0.9677], ["O", 0.3294, 0.2114, 0.4448], ["O", 0.9142, 0.299, 0.6732], ["O", 0.6137, 0.1239, 0.9817], ["Ti", 0.3538, 0.4086, 0.6698], ["Ti", 0.8225, 0.01, 0.7806], ["O", 0.8538, 0.8549, 0.8008], ["O", 0.9843, 0.908, 0.892], ["O", 0.4864, 0.1433, 0.7587], ["O", 0.9974, 0.9166, 0.5397], ["N", 0.4448, 0.0228, 0.9068], ["O", 0.7033, 0.1966, 0.8992], ["O", 0.9767, 0.1719, 0.8837], ["O", 0.379, 0.8736, 0.4135], ["N", 0.2445, 0.7607, 0.8856], ["N", 0.6824, 0.2405, 0.4492], ["Nb", 0.2528, 0.1142, 0.5868], ["Nb", 0.2135, 0.9889, 0.6966], ["N", 0.7289, 0.9271, 0.5182], ["O", 0.3576, 0.7071, 0.5911], ["Nb", 0.4854, 0.3054, 0.7405], ["O", 0.2785, 0.4567, 0.963], ["O", 0.0412, 0.5428, 0.4409], ["Nb", 0.939, 0.7119, 0.789], ["O", 0.1903, 0.2036, 0.836], ["O", 0.2505, 0.5785, 0.6693], ["Nb", 0.4934, 0.3963, 0.8473], ["Ti", 0.8961, 0.0086, 0.5039], ["O", 0.4869, 0.7791, 0.8619], ["Nb", 0.3891, 0.8533, 0.9134], ["O", 0.4093, 0.3707, 0.7972], ["N", 0.6562, 0.7687, 0.4461], ["Nb", 0.974, 0.7517, 0.5565], ["O", 0.1667, 0.8261, 0.6892], ["Nb", 0.5992, 0.8912, 0.4784], ["O", 0.2031, 0.3226, 0.6675], ["O", 0.5762, 0.0021, 0.6701], ["O", 0.4928, 0.2582, 0.5159], ["N", 0.4577, 0.2738, 0.9556], ["Nb", 0.5837, 0.9026, 0.7182], ["Nb", 0.8747, 0.4601, 0.6556], ["O", 0.9553, 0.0842, 0.761], ["Nb", 0.068, 0.3363, 0.8623], ["N", 0.4606, 0.2634, 0.6841], ["O", 0.9749, 0.261, 0.814], ["Nb", 0.7148, 0.526, 0.5614], ["N", 0.9536, 0.9826, 0.4553], ["O", 0.086, 0.0926, 0.6834], ["Ti", 0.0651, 0.2414, 0.6531], ["Nb", 0.4637, 0.5629, 0.6054], ["N", 0.2208, 0.0497, 0.7514], ["Nb", 0.447, 0.7388, 0.8103], ["O", 0.7765, 0.1043, 0.8215], ["O", 0.717, 0.9897, 0.7388], ["O", 0.4938, 0.514, 0.6572], ["N", 0.2574, 0.2392, 0.5503], ["N", 0.5398, 0.4556, 0.5677], ["O", 0.897, 0.3828, 0.8705], ["Nb", 0.3725, 0.9963, 0.7737], ["O", 0.9018, 0.7557, 0.4291], ["O", 0.003, 0.2165, 0.9622], ["Ti", 0.5439, 0.1608, 0.9204], ["O", 0.2811, 0.9568, 0.5617], ["N", 0.8145, 0.5946, 0.7757], ["Nb", 0.4992, 0.2426, 0.4618], ["N", 0.3467, 0.8724, 0.9737], ["N", 0.4514, 0.257, 0.8798], ["N", 0.1991, 0.2562, 0.9081], ["O", 0.6239, 0.4034, 0.7458], ["O", 0.6554, 0.3302, 0.8338], ["O", 0.3297, 0.6066, 0.8165], ["Ti", 0.0395, 0.7018, 0.4557], ["Nb", 0.7936, 0.2464, 0.8554], ["Ti", 0.3236, 0.1251, 0.8697], ["O", 0.5545, 0.6305, 0.7813], ["O", 0.7645, 0.5248, 0.6932], ["O", 0.4687, 0.813, 0.5115], ["O", 0.1057, 0.4926, 0.8912], ["N", 0.7874, 0.471, 0.6069], ["N", 0.7857, 0.9631, 0.9552], ["Nb", 0.1215, 0.654, 0.7024], ["O", 0.3585, 0.4297, 0.7269], ["Nb", 0.4086, 0.3173, 0.5656], ["O", 0.0362, 0.6889, 0.5084], ["Ti", 0.8621, 0.8484, 0.9276], ["O", 0.1532, 0.4441, 0.8223], ["Nb", 0.1424, 0.5289, 0.6206], ["Ti", 0.2415, 0.434, 0.7742], ["Ti", 0.3365, 0.3599, 0.9234], ["O", 0.6365, 0.7419, 0.7134], ["O", 0.7626, 0.4249, 0.5178], ["O", 0.6029, 0.6778, 0.5844], ["N", 0.4749, 0.4057, 0.4417], ["Nb", 0.4099, 0.8423, 0.5624], ["O", 0.2066, 0.0074, 0.89], ["N", 0.5027, 0.7373, 0.9425], ["O", 0.0099, 0.7454, 0.7415], ["Nb", 0.0915, 0.1274, 0.9236], ["N", 0.0834, 0.6593, 0.5907], ["O", 0.8607, 0.3825, 0.9894], ["O", 0.3091, 0.8444, 0.7979], ["Nb", 0.2006, 0.6024, 0.8599], ["O", 0.1974, 0.746, 0.4435], ["O", 0.0979, 0.1474, 0.6086], ["N", 0.5341, 0.0324, 0.4486], ["N", 0.0667, 0.7038, 0.8332], ["Nb", 0.6817, 0.5789, 0.7427], ["O", 0.1587, 0.5545, 0.747]]}, "structure_after_r2scan": {"lattice_angstrom": [[10.88, 0.0, 0.0], [0.0, 10.88, 0.0], [0.0, 0.0, 33.713]], "sites_fractional": [["Si", 0.0168, 0.0273, 0.4077], ["Si", 0.2479, 0.2081, 0.4046], ["Si", 0.9808, 0.4643, 0.4049], ["Si", 0.272, 0.7863, 0.401], ["Si", 0.4906, 0.981, 0.4023], ["Si", 0.7662, 0.2751, 0.4049], ["Si", 0.4951, 0.4835, 0.3982], ["Si", 0.7717, 0.755, 0.4088], ["Si", 0.1363, 0.3669, 0.3676], ["Si", 0.3799, 0.1142, 0.36], ["Si", 0.1182, 0.8821, 0.3637], ["Si", 0.3755, 0.6313, 0.365], ["Si", 0.6312, 0.3744, 0.3599], ["Si", 0.8745, 0.1287, 0.3658], ["Si", 0.6432, 0.8775, 0.3647], ["Si", 0.8678, 0.6086, 0.3652], ["Si", 0.0032, 0.2514, 0.3244], ["Si", 0.2462, 0.9967, 0.3211], ["Si", 0.9952, 0.7456, 0.3251], ["Si", 0.2505, 0.499, 0.3247], ["Si", 0.4996, 0.2478, 0.3221], ["Si", 0.7545, 0.0054, 0.3228], ["Si", 0.5088, 0.7527, 0.3243], ["Si", 0.7501, 0.5001, 0.3202], ["Si", 0.125, 0.125, 0.2824], ["Si", 0.375, 0.375, 0.2824], ["Si", 0.125, 0.625, 0.2824], ["Si", 0.375, 0.875, 0.2824], ["Si", 0.625, 0.125, 0.2824], ["Si", 0.875, 0.375, 0.2824], ["Si", 0.625, 0.625, 0.2824], ["Si", 0.875, 0.875, 0.2824], ["Si", 0.0, 0.0, 0.242], ["Si", 0.25, 0.25, 0.242], ["Si", 0.0, 0.5, 0.242], ["Si", 0.25, 0.75, 0.242], ["Si", 0.5, 0.0, 0.242], ["Si", 0.75, 0.25, 0.242], ["Si", 0.5, 0.5, 0.242], ["Si", 0.75, 0.75, 0.242], ["Si", 0.125, 0.375, 0.2017], ["Si", 0.375, 0.125, 0.2017], ["Si", 0.125, 0.875, 0.2017], ["Si", 0.375, 0.625, 0.2017], ["Si", 0.625, 0.375, 0.2017], ["Si", 0.875, 0.125, 0.2017], ["Si", 0.625, 0.875, 0.2017], ["Si", 0.875, 0.625, 0.2017], ["Si", 0.0, 0.25, 0.1614], ["Si", 0.25, 0.0, 0.1614], ["Si", 0.0, 0.75, 0.1614], ["Si", 0.25, 0.5, 0.1614], ["Si", 0.5, 0.25, 0.1614], ["Si", 0.75, 0.0, 0.1614], ["Si", 0.5, 0.75, 0.1614], ["Si", 0.75, 0.5, 0.1614], ["Si", 0.125, 0.125, 0.121], ["Si", 0.375, 0.375, 0.121], ["Si", 0.125, 0.625, 0.121], ["Si", 0.375, 0.875, 0.121], ["Si", 0.625, 0.125, 0.121], ["Si", 0.875, 0.375, 0.121], ["Si", 0.625, 0.625, 0.121], ["Si", 0.875, 0.875, 0.121], ["Si", 0.9974, 0.0025, 0.0797], ["Si", 0.2478, 0.2499, 0.0799], ["Si", 0.997, 0.501, 0.0816], ["Si", 0.2521, 0.7501, 0.0813], ["Si", 0.4996, 0.9987, 0.0804], ["Si", 0.7466, 0.2531, 0.0814], ["Si", 0.4981, 0.5037, 0.0796], ["Si", 0.7452, 0.754, 0.0789], ["Si", 0.1188, 0.3753, 0.0405], ["Si", 0.3715, 0.1205, 0.0402], ["Si", 0.1246, 0.8722, 0.0417], ["Si", 0.3772, 0.6318, 0.038], ["Si", 0.6248, 0.3799, 0.04], ["Si", 0.8668, 0.1284, 0.0401], ["Si", 0.6188, 0.8783, 0.036], ["Si", 0.8705, 0.6238, 0.041], ["Si", 0.9638, 0.2801, 0.0019], ["Si", 0.2608, 0.978, 0.0002], ["Si", 0.0209, 0.7242, 0.0038], ["Si", 0.2253, 0.5234, 0.0039], ["Si", 0.515, 0.2336, 0.0034], ["Si", 0.7282, 0.0252, 0.9973], ["Si", 0.4701, 0.7796, 0.9934], ["Si", 0.7634, 0.4891, 0.9985], ["N", 0.8345, 0.7017, 0.5459], ["N", 0.7025, 0.5569, 0.9572], ["Nb", 0.1323, 0.8867, 0.8614], ["Ti", 0.4973, 0.1495, 0.6558], ["O", 0.4287, 0.9601, 0.718], ["O", 0.5782, 0.9364, 0.5871], ["O", 0.8971, 0.1935, 0.5042], ["N", 0.8812, 0.3637, 0.4272], ["Ti", 0.8193, 0.3191, 0.4803], ["O", 0.1239, 0.6241, 0.9892], ["O", 0.5566, 0.8979, 0.7767], ["O", 0.775, 0.7572, 0.901], ["O", 0.9632, 0.778, 0.9632], ["O", 0.3419, 0.0784, 0.6535], ["N", 0.0358, 0.6179, 0.6691], ["N", 0.3482, 0.483, 0.6048], ["O", 0.5984, 0.5472, 0.8728], ["N", 0.4632, 0.2161, 0.604], ["O", 0.0669, 0.4298, 0.6199], ["O", 0.8757, 0.8826, 0.5945], ["Nb", 0.1232, 0.1707, 0.7895], ["O", 0.4144, 0.0871, 0.8276], ["Nb", 0.7407, 0.8471, 0.5666], ["O", 0.3681, 0.4855, 0.8831], ["Nb", 0.6477, 0.6518, 0.9168], ["O", 0.1979, 0.3101, 0.7603], ["O", 0.1189, 0.9978, 0.8211], ["O", 0.1311, 0.1226, 0.4166], ["O", 0.1771, 0.0475, 0.9671], ["O", 0.3365, 0.2154, 0.4438], ["O", 0.9461, 0.3306, 0.6758], ["O", 0.6194, 0.1317, 0.9831], ["Ti", 0.3904, 0.4362, 0.6733], ["Ti", 0.8479, 0.0287, 0.7831], ["O", 0.8765, 0.8748, 0.8046], ["O", 0.013, 0.942, 0.8987], ["O", 0.5203, 0.1647, 0.7608], ["O", 0.0258, 0.9297, 0.534], ["N", 0.4671, 0.0377, 0.909], ["O", 0.7242, 0.214, 0.9028], ["O", 0.9937, 0.1881, 0.8813], ["O", 0.3834, 0.8786, 0.4139], ["N", 0.2667, 0.7714, 0.8875], ["N", 0.6881, 0.2496, 0.4498], ["Nb", 0.2837, 0.1464, 0.5922], ["Nb", 0.246, 0.0161, 0.7], ["N", 0.7475, 0.9437, 0.517], ["O", 0.3918, 0.7364, 0.5951], ["Nb", 0.5156, 0.3283, 0.7452], ["O", 0.2846, 0.4638, 0.964], ["O", 0.0467, 0.5405, 0.4411], ["Nb", 0.9658, 0.7346, 0.7917], ["O", 0.2145, 0.215, 0.8368], ["O", 0.2788, 0.6109, 0.6715], ["Nb", 0.5095, 0.4132, 0.8505], ["Ti", 0.9134, 0.0228, 0.501], ["O", 0.5138, 0.7979, 0.8642], ["Nb", 0.4066, 0.8688, 0.9158], ["O", 0.4319, 0.3877, 0.7987], ["N", 0.6678, 0.7797, 0.4463], ["Nb", 0.0024, 0.7722, 0.555], ["O", 0.1945, 0.8551, 0.6914], ["Nb", 0.6148, 0.9051, 0.478], ["O", 0.2401, 0.3515, 0.6684], ["O", 0.6056, 0.0281, 0.672], ["O", 0.5094, 0.2763, 0.5162], ["N", 0.4657, 0.2815, 0.9577], ["Nb", 0.6124, 0.9263, 0.7195], ["Nb", 0.906, 0.4897, 0.657], ["O", 0.9856, 0.0912, 0.7635], ["Nb", 0.0892, 0.3484, 0.863], ["N", 0.4914, 0.2913, 0.6877], ["O", 0.0095, 0.2846, 0.8116], ["Nb", 0.7465, 0.5465, 0.5613], ["N", 0.953, 0.9904, 0.4519], ["O", 0.1226, 0.1252, 0.6881], ["Ti", 0.0978, 0.2737, 0.6568], ["Nb", 0.4963, 0.5888, 0.6066], ["N", 0.2545, 0.0694, 0.7552], ["Nb", 0.4737, 0.7542, 0.8131], ["O", 0.8015, 0.1274, 0.8229], ["O", 0.7456, 0.0123, 0.7404], ["O", 0.5246, 0.54, 0.6591], ["N", 0.2836, 0.2672, 0.5546], ["N", 0.5713, 0.478, 0.5692], ["O", 0.9188, 0.3996, 0.8696], ["Nb", 0.4082, 0.015, 0.7775], ["O", 0.9107, 0.7589, 0.4296], ["O", 0.0097, 0.2171, 0.9605], ["Ti", 0.5636, 0.1746, 0.9238], ["O", 0.3131, 0.9906, 0.567], ["N", 0.8423, 0.6189, 0.7763], ["Nb", 0.5059, 0.249, 0.4614], ["N", 0.3589, 0.8814, 0.9746], ["N", 0.4724, 0.272, 0.8825], ["N", 0.2154, 0.2582, 0.9087], ["O", 0.6546, 0.4254, 0.7484], ["O", 0.6729, 0.3454, 0.837], ["O", 0.3547, 0.6245, 0.8192], ["Ti", 0.0469, 0.6993, 0.4553], ["Nb", 0.8109, 0.2636, 0.8591], ["Ti", 0.3474, 0.1399, 0.8732], ["O", 0.5795, 0.6524, 0.7815], ["O", 0.7917, 0.5501, 0.6945], ["O", 0.4877, 0.8373, 0.5143], ["O", 0.1269, 0.502, 0.8925], ["N", 0.8221, 0.4982, 0.608], ["N", 0.7887, 0.9753, 0.9545], ["Nb", 0.149, 0.6824, 0.7041], ["O", 0.3893, 0.4556, 0.7293], ["Nb", 0.44, 0.3422, 0.5656], ["O", 0.0538, 0.6924, 0.5086], ["Ti", 0.8759, 0.8668, 0.9282], ["O", 0.1793, 0.4596, 0.8235], ["Nb", 0.1765, 0.5627, 0.622], ["Ti", 0.2636, 0.4529, 0.7747], ["Ti", 0.3477, 0.3683, 0.9259], ["O", 0.6647, 0.7659, 0.7146], ["O", 0.7872, 0.4412, 0.5181], ["O", 0.6344, 0.7003, 0.5846], ["N", 0.4818, 0.4095, 0.4403], ["Nb", 0.4392, 0.8723, 0.5658], ["O", 0.2379, 0.0127, 0.8914], ["N", 0.5177, 0.7493, 0.9444], ["O", 0.0428, 0.7723, 0.7458], ["Nb", 0.1003, 0.1274, 0.9231], ["N", 0.1177, 0.6871, 0.5905], ["O", 0.866, 0.3839, 0.9865], ["O", 0.341, 0.8629, 0.8002], ["Nb", 0.2223, 0.6147, 0.8622], ["O", 0.201, 0.7465, 0.4414], ["O", 0.1263, 0.178, 0.6134], ["N", 0.5431, 0.0406, 0.4471], ["N", 0.0879, 0.72, 0.8367], ["Nb", 0.7094, 0.6013, 0.7435], ["O", 0.1812, 0.5725, 0.7474]]}, "definitions": "The barrier for holes is the channel's valence edge less the insulator's, and that for electrons is the insulator's conduction edge less the channel's. By our own rule, the glass's valence edge passes over one filled level for every 20 anions, which in oxides usually puts it 0.2 to 0.7 eV under the highest, and with nitrogen can put it further. Its conduction edge passes over up to as many empty levels that are spread over fewer than ten atoms.", "notes_on_the_results": {"why_null": "Most of this design's stacks have no gap, so charge can cross their interfaces and pin the line-up. The mean barriers are left null, as are those of each stack with no gap."}, "run_times": ["r²SCAN and HSE06 on the channel's crystal in our DFT code (8 atoms): 26 s on 16 vCPUs (Intel Xeon).", "melt, quench and vibrations of the glass with PET-MAD, 6 runs (104 atoms): 1,913 to 2,524 s each on 4 vCPUs (AMD EPYC).", "r²SCAN relaxation of the glass in our DFT code, 6 runs (104 atoms): 261 to 782 s each on 16 vCPUs (AMD EPYC, Intel Xeon).", "levels of the glass in our DFT code, once with HSE06 and twice with dielectric-dependent PBE0, 6 runs (104 atoms): 285 to 558 s each on 16 vCPUs (AMD EPYC, Intel Xeon).", "melt and quench of the insulator on the channel with PET-MAD, 10 runs (224 atoms): 581 to 1,327 s each on 16 vCPUs (AMD EPYC, Intel Xeon).", "r²SCAN relaxation of the stack in our DFT code, 10 runs (224 atoms): 144 to 467 s each on 16 vCPUs (AMD EPYC, Intel Xeon)."]}